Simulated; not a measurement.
{"formula": "Ag2BiO3", "space_group": "Pnn2", "property": "Bader charges", "method": {"name": "r²SCAN, with Bader's analysis of the density", "program": "our DFT code", "known_error": "In our tests on over 100 crystals, our DFT code's and VASP's mean charges of an element differed by 0.01 e in the median, and by about 0.3 e at most, in perchlorates, where our DFT code's match a calculation with all the electrons."}, "notes": ["Sites are numbered by element in the order of the structure's list, and are given only where an element's atoms differ by 0.05 e or more.", "A Bader charge is not an oxidation state: in a salt it's usually smaller, and in an alloy it also counts how the atoms share the space.", "Our own script averages the atoms' charges, and gives any maximum of the density on a bond between two like atoms of a non-metal or metalloid to those atoms.", "The values leave out spin–orbit coupling.", "The remaining notes are on the crystal's structure and ground state.", "r²SCAN puts Cu's and Ag's filled d levels too high, so such a compound's gap is typically 0.8 to 1.5 eV too narrow, and can close."], "structure": {"cell": {"a": 6.041, "b": 6.302, "c": 9.594}, "sites": [["Ag", "4c", 0.0278, 0.2466, 0], ["Ag", "4c", 0.2467, 0.4989, 0.257], ["Bi", "2a", 0, 0, 0.3555], ["Bi", "2b", 0, 0.5, 0.646], ["O", "4c", 0.1086, 0.7862, 0.5076], ["O", "4c", 0.1738, 0.8156, 0.1969], ["O", "4c", 0.197, 0.6786, 0.8187]], "relaxed_in": "r²SCAN", "starting_structure": "a measured one from the Crystallography Open Database"}, "values": {"mean_charges_e": {"Ag": 0.56, "Bi": 2.25, "O": -1.12}, "charges_of_unlike_sites_e": {"Bi1": 2.47, "Bi2": 2.02}, "mean_basin_volumes_Å3": {"Ag": 18.9, "Bi": 15.5, "O": 12.7}}, "ground_state": {"method": "r²SCAN", "program": "our DFT code", "energy_above_hull_meV_per_atom": 0, "magnetic_order": "none"}, "notes_on_the_results": {"notes": ["The remaining notes are on the crystal's structure and ground state.", "The crystal's relaxation began in space group Pc with 24 atoms in the primitive cell, and ended within 0.03 Å of the higher symmetry of space group Pnn2."]}, "run_times": {"this_property": ["Our DFT code, r²SCAN single point with Bader charges (24 atoms, 96 k-points): 24 s on 16 vCPUs (AMD EPYC)."]}}